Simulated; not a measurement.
{"formula": "CrFe6Al5", "space_group": "Cmmm", "property": "relaxed structure and formation energy", "method": {"name": "r²SCAN", "program": "dft", "known_error": "On magnetic metals in our tests, it missed measured formation enthalpies by 0.08 eV per atom and volumes by 2% on average. Its competing phases and elements may have used any of our builds. Put on one zero, their energies agreed within 0.13 meV per atom in nine of ten, but about one magnetic run in fifty ended in another state."}, "notes": ["A learned potential took the relaxation's first steps, and DFT finished it. No distortion of lower symmetry was looked for, except any that an order of spins or orbitals brings, so the crystal may be unstable against one.", "The hull is built from a list of measured and predicted phases of these elements, in the same method. Most of those were relaxed by a learned potential and then loosely by DFT, which in a few left the potential's cell as it was.", "In our tests the cohesive energies of 22 transition metals missed by 0.4 eV per atom on average, and a compound carries its elements' errors in proportion.", "The states at the Fermi level are averaged over about 0.1 eV.", "A label such as Fe1 counts that element's sites, in the structure's order.", "The formation energy is relative to antiferromagnetic bcc Cr, ferromagnetic bcc Fe and fcc Al.", "r²SCAN puts the magnetic metals Cr, Fe and Co too low in energy beside many of their compounds, so one that has been made can seem unstable, most of all where that element is among its competing phases. In our tests, the formation energies of CoSb, Co₂P, Zr₂Co, HfCo₂, FeGe, FeSi and Cr₃Si lay about 0.1 to 0.2 eV per atom above measured ones, but those of Pt's alloys with Cr or Fe (CrPt₃, FePt, FePt₃ and Fe₃Pt) lay about as far below.", "r²SCAN can give a metal moments that are too large, or that the real one lacks, and can choose the wrong order."], "values": {"formation_energy_eV_per_atom": -0.107, "energy_above_hull_meV_per_atom": 126, "cohesive_energy_eV_per_atom": 4.23, "band_gap_eV": 0.0, "states_at_fermi_level_per_eV_per_atom": 0.54, "unenhanced_sommerfeld_coefficient_mJ_per_K2_per_mol_of_atoms": 1.27, "density_g_per_cm3": 5.8, "volume_Å3_per_atom": 12.46, "magnetic_order": "antiferromagnetic", "kind_of_order_is_decided_in_this_method": true, "net_moment_μB_per_formula_unit": 0.0, "dimensions_of_bonding": 3, "is_polar": false, "nearest_neighbours_Å": {"Fe–Al": 2.5, "Cr–Fe": 2.53}, "neighbours": {"Cr": "8 Fe (4 at 2.53 and 4 at 2.54 Å) and 6 Al (2 at 2.78 and 4 at 2.96 Å)", "Fe1": "6 Al (2 at 2.50, 2 at 2.52 and 2 at 2.55 Å), 2 Cr at 2.54 Å and 2 Fe at 2.71 and 2.86 Å", "Fe2": "7 Al at 2.51 to 2.58 Å, 1 Cr at 2.53 Å and 2 Fe at 2.74 and 2.82 Å", "Al1": "8 Fe (4 at 2.50 and 4 at 2.55 Å) and 2 Cr at 2.78 Å", "Al2": "8 Fe (4 at 2.51, 2 at 2.52 and 2 at 2.58 Å), 2 Al at 2.78 Å and 2 Cr at 2.96 Å", "Al3": "8 Fe (6 at 2.53 and 2 at 2.55 Å) and 6 Al (2 at 2.78, 2 at 2.95 and 2 at 3.02 Å)"}, "lowest_mixture_of_other_formulas": [{"formula": "Fe2Al", "space_group": "P-3m1", "share_of_atoms": 0.6, "formation_energy_eV_per_atom": -0.227, "structure_is_from": "Alexandria"}, {"formula": "Fe3Al4", "space_group": "C2/m", "share_of_atoms": 0.233, "formation_energy_eV_per_atom": -0.251, "structure_is_by_analogy": true}, {"formula": "CrAl", "space_group": "Pm-3m", "share_of_atoms": 0.167, "formation_energy_eV_per_atom": -0.232, "structure_is_by_analogy": true}], "energy_above_that_mixture_meV_per_atom": 126}, "structure": {"cell": {"a": 4.207, "b": 12.78, "c": 5.562}, "sites": [["Cr", "2a", 0, 0, 0], ["Fe", "4l", 0, 0.5, 0.2567], ["Fe", "8n", 0, 0.1665, 0.2461], ["Al", "2d", 0, 0, 0.5], ["Al", "4i", 0, 0.3375, 0], ["Al", "4j", 0, 0.3309, 0.5]], "relaxed_in": "r²SCAN", "before_relaxation": {"source": "a calculated one from the Alexandria database", "space_group": "Cmmm", "cell": {"a": 4.03, "b": 12.068, "c": 5.717}, "sites": [["Cr", "2a", 0, 0, 0], ["Fe", "4l", 0, 0.5, 0.2429], ["Fe", "8n", 0, 0.1629, 0.2463], ["Al", "2d", 0, 0, 0.5], ["Al", "4i", 0, 0.3322, 0], ["Al", "4j", 0, 0.3328, 0.5]]}}, "notes_on_the_results": {"notes": ["Another structure of this formula, one from Alexandria in space group Cmmm too, with much the same sites but 3% smaller in volume, lies 7 meV per atom above the crystal."]}, "run_times": {"relaxation_and_ground_state": ["The learned potential PET-OMat, first guess at the structure, which DFT may not use (12 atoms): 11 s on 4 vCPUs (AMD EPYC).", "r²SCAN single point (12 atoms, 72 k-points, spin-polarised): 3.5 min on 4 vCPUs (AMD EPYC).", "r²SCAN relaxation, 13 runs (spin-polarised): from 14 s (12 atoms, 240 k-points, 5 steps) to 71 s (12 atoms, 270 k-points, 10 steps) on 16 vCPUs (AMD EPYC), summing to 7.6 min.", "r²SCAN single point (12 atoms, 320 k-points, light settings): 13 s on 4 vCPUs (AMD EPYC).", "r²SCAN single point, 57 runs (spin-polarised): from 9 s (12 atoms, 320 k-points, light settings) to 63 s (24 atoms, 192 k-points, light settings) on 16 vCPUs (AMD EPYC), summing to 18 min.", "r²SCAN single point with band energies (24 atoms, 288 k-points, bands at 156 k-points, spin-polarised): 77 s on 16 vCPUs (AMD EPYC).", "Together these used 7.4 vCPU-hours."]}}